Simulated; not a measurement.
{"formula": "Zr2Se2S", "space_group": "C2/m", "property": "Bader charges", "method": {"name": "r²SCAN, with Bader's analysis of the density", "program": "our DFT code", "known_error": "In our tests on over 100 crystals, our DFT code's and VASP's mean charges of an element differed by 0.01 e in the median, and by about 0.3 e at most, in perchlorates, where our DFT code's match a calculation with all the electrons."}, "notes": ["A Bader charge is not an oxidation state: in a salt it's usually smaller, and in an alloy it also counts how the atoms share the space.", "Our own script averages the atoms' charges, and gives any maximum of the density on a bond between two like atoms of a non-metal or metalloid to those atoms.", "Electrons between the atoms, as in an electride, count as an atom's unless the density has a maximum there."], "structure": {"cell": {"a": 6.399, "b": 11.223, "c": 6.474, "beta": 106.84}, "sites": [["Zr", "2a", 0, 0, 0], ["Zr", "2d", 0, 0.5, 0.5], ["Zr", "4g", 0, 0.3311, 0], ["Se", "8j", 0.2399, 0.1698, 0.2706], ["S", "4i", 0.2629, 0, 0.7654]], "relaxed_in": "r²SCAN", "starting_structure": "a calculated one, made by putting other elements into a structure from the Materials Project or the Crystallography Open Database and relaxing it with the learned potential PET-OMat"}, "values": {"mean_charges_e": {"Zr": 1.85, "Se": -1.2, "S": -1.31}, "mean_basin_volumes_Å3": {"Zr": 13.9, "Se": 28.8, "S": 26.0}}, "ground_state": {"method": "r²SCAN", "program": "our DFT code", "energy_above_hull_meV_per_atom": 20, "magnetic_order": "none"}, "run_times": {"this_property": ["Our DFT code, r²SCAN single point with Bader charges (10 atoms, 432 k-points): 16 s on 16 vCPUs (AMD EPYC)."]}}